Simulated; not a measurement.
{"formula": "MgAg2Ga2", "space_group": "C2/m", "property": "optical response and colour of a metal", "method": {"name": "r²SCAN", "program": "dft", "known_error": "In our tests on 21 metals, its reflectance near 633 nm missed the measured one by 4 percentage points in the median, but by 19 to 28 in copper, TiN and AuAl₂, and in an earlier test by 38 in VN."}, "notes": ["The spectrum is that of independent particles, without local fields or spin–orbit coupling. The free electrons' damping isn't calculated, but taken as 0.1 eV. The transitions between bands are smeared by 0.1 eV, and their lifetimes, which would smooth peaks and dips, are left out.", "A reflectance is a flat surface's at normal incidence, and the colour is that of its mirror reflection in daylight. They and ε are means over polarisations. The film is free-standing and has that mean ε, and the sunlight is AM1.5G. The sphere is far smaller than the wavelength, and a value for a range is a mean over photon energy.", "r²SCAN puts the filled d bands of Ag too high, so any transitions from them begin too low, in a true metal by some tenths of an eV.", "The lowest plasmon is taken as the first energy at which ε₁ rises through zero with an ε₂ under 2, or under 5 if that zero is sharp. The strongest peak of energy loss can lie far higher. Over 8 eV ε₁ often grazes zero, so the plasmon can be many eV wide, and another zero could have counted. Its energy hasn't been tested against measurement."], "structure": {"cell": {"a": 9.261, "b": 3.137, "c": 6.909, "beta": 118.83}, "sites": [["Mg", "2a", 0, 0, 0], ["Ag", "4i", 0.403, 0, 0.611], ["Ga", "4i", 0.1932, 0, 0.7869]], "relaxed_in": "r²SCAN", "starting_structure": "a calculated one from the Alexandria database"}, "values": {"unscreened_plasma_energy_of_free_electrons_eV": 7.38, "least_unscreened_plasma_energy_over_polarisations_eV": 6.36, "polarisation_of_plasmon_and_onset": "in the direction in which the crystal conducts best", "lowest_plasmon_eV": 10.93, "interband_onset_eV": null, "reflectance_percent": {"450 nm": 74, "550 nm": 77, "633 nm": 76, "650 nm": 76}, "permittivity_at_633_nm": {"ε1": -19, "ε2": 21}, "interband_ε2": {"0.5 eV": 100, "0.75 eV": 63, "1 eV": 46, "1.25 eV": 37, "1.5 eV": 27, "2 eV": 20, "3 eV": 10, "5 eV": 2.9}, "plasmonic_quality_−ε1/ε2_at_633_nm": 0.9, "colour_CIELAB": {"L*": 90, "a*": -1, "b*": 2, "C*": 2}, "sunlight_absorbed_by_an_opaque_piece_percent": 21, "daylight_through_a_10_nm_film_percent": 18, "width_of_hyperbolic_range_eV": 0.0, "absorption_of_a_small_sphere_in_water_um2_per_um3": {"400 to 700 nm": 10, "700 to 1350 nm": 2.4}, "mean_interband_ε2_from_800_to_2500_nm": 51}, "ground_state": {"method": "r²SCAN", "program": "dft", "energy_above_hull_meV_per_atom": 71, "magnetic_order": "none"}, "notes_on_the_results": {"notes": ["The free electrons' plasma energy is 7.38 eV (8.3 along b, 7.3 nearly perpendicular to the ab plane and 6.4 at 9° from a). The plasmon is given for light polarised in the direction in which the crystal conducts best. With the transitions between bands, the lowest plasmon lies at 10.93 eV, where that polarisation's ε₁ rises through zero and ε₂, with the free electrons' part, is 0.98.", "For light polarised in the direction in which the crystal conducts best, the ε₂ of the transitions between bands is already over 1 at 0.3 eV, the lowest energy that is looked at, so no onset is given. A clear window, in which it stays under 1 just above the plasmon, is looked for only where the plasmon lies under 5 eV.", "At 633 nm, by axis, ε is −29 + 12i along b, −22 + 23i at 54° from a and −6.6 + 29i at 25° from c. Depending on the polarisation, the reflectance runs from 64 to 88%, a contrast of 24 points.", "The absorption of a small sphere of it in water has no strong, clear peak between 0.5 and 5 eV, but rises to 183 μm² per μm³ by 5 eV. The sphere's plasmon needs ε₁ near −3.5 and a small ε₂."]}, "run_times": {"this_property": ["r²SCAN single point with independent-particle optics (5 atoms, 735 k-points, 66 bands, k·p interpolation between the k-points): 63 s on 4 vCPUs (AMD EPYC)."]}}